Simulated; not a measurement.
{"formula": "Sr2Mn2O5", "space_group": "Pbam", "property": "band gap and magnetic moments under pressure", "method": {"name": "r²SCAN+U (U = 1.7 eV on Mn), from cells of slightly less and more volume with the shape and atoms relaxed, at 0 K", "program": "dft", "known_error": "In our tests of r²SCAN on nine mostly stiff crystals without moments, the gap's dE/d ln V was on average 1.0 eV from the measured one and its dE/dP 7 meV per GPa, though a soft crystal's error per GPa can be many times that, and those tests say nothing of a magnet's slopes."}, "notes": ["The remaining notes are on the crystal's structure and ground state.", "In our tests on oxides, the gap in r²SCAN with a U missed measured ones by 0.5 eV on average, and was about as often too wide as too narrow.", "r²SCAN+U can choose the wrong magnetic order, or give one to a crystal that really has none."], "structure": {"cell": {"a": 5.519, "b": 10.772, "c": 3.815}, "sites": [["Sr", "4g", 0.2106, 0.1358, 0], ["Mn", "4h", 0.237, 0.3792, 0.5], ["O", "2b", 0, 0, 0.5], ["O", "4g", 0.2112, 0.3961, 0], ["O", "4h", 0.0318, 0.7275, 0.5]], "relaxed_in": "r²SCAN+U (U = 1.7 eV on Mn)", "starting_structure": "a measured one from the Crystallography Open Database"}, "values": {"gap_slope_with_pressure_meV_per_GPa": 9.5, "gap_slope_with_log_volume_eV": -1.13, "least_direct_gap_slope_with_log_volume_eV": -1.06, "log_moment_slope_with_log_volume": 0.21, "hydrostatic_bulk_modulus_GPa": 119}, "ground_state": {"method": "r²SCAN+U", "program": "dft", "energy_above_hull_meV_per_atom": 0, "band_gap_eV": 1.97, "magnetic_order": "antiferromagnetic"}, "notes_on_the_results": {"notes": ["With 2% less and more volume (steps of 0.02 in ln V), and the shape and atoms relaxed, in the same magnetic order, the pressure changes by +2.48 and −2.30 GPa, which is a bulk modulus of 119 GPa. Each 1% of volume changes a by 0.40%, b by 0.39% and c by 0.21%.", "The r²SCAN+U gap changes by +23 meV when squeezed and by −22 meV when stretched, so dE/d ln V is −1.13 eV and dE/dP is 9.5 meV per GPa.", "The least direct gap changes by +22 meV when squeezed and by −21 meV when stretched, so its dE/d ln V is −1.06 eV and its dE/dP is 8.9 meV per GPa.", "The integral of the spin density's size, which is 0.89 μB per atom, changes by −0.43% when squeezed and by +0.42% when stretched, so d ln m/d ln V is 0.21."]}, "run_times": {"this_property": ["r²SCAN+U relaxation in a fixed cell, 6 runs (36 atoms, 96 k-points, spin-polarised): from 33 s (2 steps) to 58 s (5 steps) on 16 vCPUs (AMD EPYC), summing to 4.2 min.", "r²SCAN+U single point with band energies, 3 runs (36 atoms, 96 k-points, bands at 56 k-points, spin-polarised): 39 to 49 s each on 16 vCPUs (AMD EPYC), summing to 2.2 min.", "Together these used 1.7 vCPU-hours."]}}